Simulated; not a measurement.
{"formula": "ThHSI", "space_group": "R3m", "property": "Bader charges", "method": {"name": "r²SCAN+rVV10, with Bader's analysis of the density", "program": "our DFT code", "known_error": "In our tests on over 100 crystals, our DFT code's and VASP's mean charges of an element differed by 0.01 e in the median, and by about 0.3 e at most, in perchlorates, where our DFT code's match a calculation with all the electrons."}, "notes": ["A Bader charge is not an oxidation state: in a salt it's usually smaller, and in an alloy it also counts how the atoms share the space.", "Our own script averages the atoms' charges, and gives any maximum of the density on a bond between two like atoms of a non-metal or metalloid to those atoms.", "The values leave out spin–orbit coupling.", "The remaining notes are on the crystal's structure and ground state.", "The gap in r²SCAN+rVV10 is typically 20 to 30% too narrow, by our tests."], "structure": {"cell": {"a": 4.061, "c": 21.045}, "sites": [["Th", "3a", 0, 0, 0], ["H", "3a", 0, 0, 0.343], ["S", "3a", 0, 0, 0.5949], ["I", "3a", 0, 0, 0.7756]], "relaxed_in": "r²SCAN+rVV10", "starting_structure": "a calculated one from the Alexandria database"}, "values": {"mean_charges_e": {"Th": 2.28, "H": -0.6, "S": -1.14, "I": -0.54}, "mean_basin_volumes_Å3": {"Th": 20.2, "H": 7.4, "S": 31.5, "I": 41.0}}, "ground_state": {"method": "r²SCAN+rVV10", "program": "our DFT code", "energy_above_hull_meV_per_atom": 10, "magnetic_order": "none"}, "run_times": {"this_property": ["Our DFT code, r²SCAN+rVV10 single point with Bader charges (4 atoms, 400 k-points): 11 s on 4 vCPUs (AMD EPYC)."]}}